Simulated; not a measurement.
{"formula": "TcP2O7", "space_group": "P2_1", "property": "relaxed structure and formation energy", "method": {"name": "r²SCAN", "program": "dft", "known_error": "On oxides and halides in our tests, it missed measured formation enthalpies by 0.07 eV per atom and volumes by 1% on average. Its competing phases and elements may have used any of our builds. Put on one zero, their energies agreed within 0.13 meV per atom in nine of ten, but about one magnetic run in fifty ended in another state."}, "notes": ["A learned potential took the relaxation's first steps, and DFT finished it. No distortion of lower symmetry was looked for, except any that an order of spins or orbitals brings, so the crystal may be unstable against one.", "The hull is built from a list of measured and predicted phases of these elements, in the same method. Most of those were relaxed by a learned potential and then loosely by DFT, which in a few left the potential's cell as it was.", "In our tests the cohesive energies of 22 transition metals missed by 0.4 eV per atom on average, and a compound carries its elements' errors in proportion.", "The density takes Tc's mass number as 98.", "A label such as P1 counts that element's sites, in the structure's order.", "The formation energy is relative to hcp Tc, black P (measured enthalpies usually start from red P or else from white P, which lies higher) and O₂ molecules.", "Our list of phases has no other structure of this formula, so none was compared.", "Technetium has no stable isotope, so this crystal is radioactive.", "Its gap is called direct or indirect in the zone of the magnetic cell, which is twice as large as the crystal's primitive cell and folds its bands.", "r²SCAN can choose the wrong magnetic order, or give one to a crystal that really has none."], "caution": "Some of these results are doubtful; see the notes after them.", "structure": {"cell": {"a": 4.862, "b": 8.048, "c": 7.046, "beta": 106.9}, "sites": [["Tc", "2a", 0.2176, 0, 0.2282], ["P", "2a", 0.2255, 0.7348, 0.6068], ["P", "2a", 0.3949, 0.3145, 0.0072], ["O", "2a", 0.0421, 0.1902, 0.3345], ["O", "2a", 0.141, 0.8379, 0.4202], ["O", "2a", 0.1661, 0.4477, 0.9591], ["O", "2a", 0.2757, 0.14, 0.0113], ["O", "2a", 0.4109, 0.8155, 0.1273], ["O", "2a", 0.4054, 0.5817, 0.595], ["O", "2a", 0.4164, 0.8573, 0.7721]], "relaxed_in": "r²SCAN", "before_relaxation": {"source": "a guess, made by putting other elements into another crystal's structure, and relaxing or resizing it with learned potentials", "space_group": "P2_1", "cell": {"a": 4.912, "b": 8.069, "c": 7.13, "beta": 107.1}, "sites": [["Tc", "2a", 0.2146, 0, 0.2278], ["P", "2a", 0.2333, 0.7375, 0.6109], ["P", "2a", 0.396, 0.3109, 0.0045], ["O", "2a", 0.0235, 0.1851, 0.3264], ["O", "2a", 0.1463, 0.8421, 0.4299], ["O", "2a", 0.1574, 0.4377, 0.953], ["O", "2a", 0.2849, 0.1368, 0.0118], ["O", "2a", 0.4181, 0.8193, 0.1319], ["O", "2a", 0.4185, 0.5883, 0.5964], ["O", "2a", 0.419, 0.858, 0.7786]]}}, "values": {"formation_energy_eV_per_atom": -2.137, "energy_above_hull_meV_per_atom": 0, "cohesive_energy_eV_per_atom": 5.43, "band_gap_eV": 2.19, "gap_is_direct": false, "least_direct_gap_eV": 2.24, "density_g_per_cm3": 3.42, "volume_Å3_per_atom": 13.19, "magnetic_order": "antiferromagnetic", "kind_of_order_is_decided_in_this_method": true, "net_moment_μB_per_formula_unit": 0.0, "dimensions_of_bonding": 3, "is_polar": true, "nearest_neighbours_Å": {"P–O": 1.51, "Tc–O": 1.98}, "neighbours": {"Tc": "6 O (1 at 1.98, 2 at 1.99 and 3 at 2.00 Å) [TcO₆ octahedron, angles 86 to 96°]", "P1 and P2": "4 O at 1.51 to 1.60 Å", "O1, O2, O3, O4, O5 and O6": "1 P at 1.51 to 1.53 Å and 1 Tc at 1.98 to 2.00 Å (P–O–Tc 132 to 154°)", "O7": "2 P at 1.60 Å (129° apart)"}, "lowest_mixture_of_other_formulas": [{"formula": "TcP3O9", "space_group": "P-1", "share_of_atoms": 0.65, "formation_energy_eV_per_atom": -2.084, "structure_is_by_analogy": true}, {"formula": "TcPO5", "space_group": "C2/c", "share_of_atoms": 0.35, "formation_energy_eV_per_atom": -1.952, "structure_is_by_analogy": true}], "energy_above_that_mixture_meV_per_atom": -99}, "notes_on_the_results": {"notes": ["Through its 6 O, Tc shares corners with 6 P. Through its 4 O, each P shares corners with 3 Tc and 1 P (P–O–P 129°).", "Without a U, the gap in r²SCAN of a compound with moments on an open d shell can be several times too narrow."]}, "run_times": {"relaxation_and_ground_state": ["The learned potential PET-MAD, first guess at the structure, which DFT may not use (20 atoms): 18 s on 4 vCPUs (Intel Xeon).", "r²SCAN single point, 7 runs (20 atoms): from 8 s (24 k-points, light settings) to 24 s (36 k-points, spin-polarised) on 4 vCPUs, summing to 2.0 min.", "r²SCAN single point, 12 runs (spin-polarised): from 6 s (40 atoms, 12 k-points, light settings) to 33 s (40 atoms, 16 k-points, light settings) on 16 vCPUs, summing to 2.7 min.", "r²SCAN relaxation (20 atoms, 36 k-points, spin-polarised, 7 steps): 18 s on 16 vCPUs (AMD EPYC).", "r²SCAN single point with band energies, 2 runs (40 atoms, 72 k-points, spin-polarised): 2.0 min (bands at 87 k-points) and 3.0 min (bands at 50 k-points) on 16 vCPUs.", "Together these used 2.3 vCPU-hours."]}}